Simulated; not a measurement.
{"material": "amorphous SiO₂/largely crystalline HfO₂ with an oxide layer of 75% U and 25% Yb", "family": "dipole layers between amorphous silica and largely crystalline hafnia", "design": {"dopant": "U", "codopant": "Yb", "share": 25}, "added_cations_1e14_per_cm2": {"U": 5.44, "Yb": 1.81}, "method": "Learned potentials made this structure. NEP89 quenched the two films, and PET-MAD relaxed them, and then, with every mass set to 25 u, melted the middle of the stack at 5000 K, held it at 3200 K for 4.5 ps, cooled it to 1400 K in 9 ps and then to 100 K, and relaxed it. r²SCAN in VASP at 420 eV (PAW, Γ point, dipole correction) then relaxed it for up to 12 steps, towards 0.12 eV/Å. Atoms tagged 0 stayed where the potentials put them, and those tagged 2 moved as one body. A threshold shift is the vacuum step of a blank, which is the same stack with a layer of HfO₂, less this stack's. The learned potential is poor for open 4f shells, so it melted Lu in place of Yb, and only the DFT relaxation tells the two apart. There Yb is trivalent, with its 4f electrons held in the core, so their levels are left out of the gap. Our DFT code has no PAW file of Eu, Gd or Yb with 4f in the core, so VASP calculated these cells. The undoped ones are our DFT code's.", "check_against_measurements": "This method missed its check: for six elements, differences between mean shifts were 0.32 V off, where 0.25 was allowed and predicting no change gives 0.44. That supports a large change's direction, and not its size. The other quantities are unchecked. No measured shift was compared for U. No measured shift was compared for Yb.", "limits": "There is no silicon channel, gate metal or fixed charge, and the layer was put at the interface by hand. The potentials have no explicit long-range electrostatics. PET-MAD's energies favour large dipoles more than r²SCAN's do, so it probably exaggerates differences between layers. The slab's free faces can set its gap. The melt's height is fixed by an assumed volume for each oxide, which the added thickness mostly repeats.", "note": "This is one small glass. Its step scatters from glass to glass by 0.6 to 1.2 V, depending on the layer, so only the mean of many is a prediction. A state's shares are of its weight inside VASP's PAW spheres, and another division would give other shares.", "zero_of_the_shifts": "The blank only adds HfO₂ to HfO₂, which should shift nothing, yet its vacuum step lies 0.26 ± 0.05 V from that of the stack with no layer, for an unknown cause. So the zero of these shifts is unsure by about that much, and those from the blank were mostly more negative than the measured ones. This layer's mean shift is negative from the blank and positive from the stack with no layer, so the calculation doesn't show which way it moves a threshold.", "threshold_shift_of_all_cells_V": {"mean": -0.079, "standard_error": 0.065, "cells": 127, "mean_from_the_stack_with_no_layer": 0.186}, "r2SCAN": {"vacuum_step_hafnia_less_silica_eV": -0.089, "slab_gap_eV": 1.305, "highest_filled_state_shares": {"O": 0.94, "Si": 0.0, "Hf": 0.06, "U": 0.0, "Yb": 0.0}, "lowest_empty_state_shares": {"O": 0.04, "Si": 0.0, "Hf": 0.0, "U": 0.96, "Yb": 0.0}, "threshold_shift_V": -1.307, "largest_force_left_eV_per_angstrom": 0.315, "dopants": {"U": {"effective_coordination_number": 5.15, "oxygen_bond_angstrom": 2.061, "share_of_its_oxygens_on_Si": 0.28, "share_of_its_oxygens_on_Hf": 0.52}, "Yb": {"effective_coordination_number": 5.15, "oxygen_bond_angstrom": 2.215, "share_of_its_oxygens_on_Si": 0.82, "share_of_its_oxygens_on_Hf": 0.18}}, "Si_O_Si_bridges": 40, "oxygens_on_one_Si": 16, "O_O_bonds": 0}, "structure_from_the_learned_potentials": {"cell_angstrom": [10.5, 10.5, 30.0], "elements": "O O Si O Si O O O O O Si Si O O O O O O O Si O O Si O O O O O Si O O O O Si O Si O Si O O Si O O O Si O O O Si O Si Si Si Si Si O O O O O O O O O Si Si Si Si O Si O Si O O O Hf O O O O O O O Hf Hf O O O O O Hf Hf O O O O O O Hf Hf O O Hf O Hf O O Hf Hf O Hf Hf O O Hf O Hf O O Hf O O O O O O Hf O Hf O O Hf O O O Hf O Hf Hf O O Hf Hf O U O U O U O Yb O O O U O O O O O U O O O Yb O U O O O O O O", "tags": "11101100100001111100010011001010101110101001101101000000001100000111111121221212111222211121221111211111122112211222122221212222112211121122211211111111111111111111111111111", "positions_angstrom": [[3.01, 7.48, 17.396], [10.416, 4.333, 9.58], [1.474, 0.712, 9.3], [2.556, 7.418, 8.611], [10.336, 2.37, 13.357], [3.766, 1.438, 12.67], [2.048, 0.667, 7.784], [3.734, 3.728, 5.85], [1.296, 9.653, 9.684], [0.396, 8.59, 7.566], [4.088, 7.032, 8.26], [5.14, 9.681, 6.731], [4.251, 5.845, 7.173], [0.556, 0.904, 13.451], [8.718, 2.09, 13.584], [8.23, 2.166, 10.777], [0.479, 7.315, 10.049], [2.495, 4.279, 16.049], [7.866, 5.01, 7.461], [4.957, 4.532, 6.534], [5.914, 10.472, 7.933], [8.224, 0.014, 9.297], [1.022, 4.642, 8.424], [4.654, 8.32, 7.47], [6.625, 0.732, 16.869], [6.4, 8.793, 10.013], [7.579, 8.41, 7.762], [7.849, 2.363, 8.2], [5.124, 0.982, 17.627], [9.134, 9.117, 5.689], [8.877, 9.685, 12.953], [1.551, 3.405, 7.512], [7.02, 4.294, 9.801], [1.189, 8.236, 8.914], [4.012, 2.068, 15.141], [1.126, 7.136, 11.562], [4.383, 10.02, 14.347], [7.139, 3.821, 8.28], [0.353, 3.395, 14.468], [9.204, 5.132, 5.318], [5.305, 4.786, 12.6], [6.347, 9.361, 5.656], [3.873, 10.435, 6.058], [0.827, 8.301, 12.583], [4.597, 1.09, 14.013], [7.524, 7.031, 5.575], [2.354, 4.957, 9.398], [10.429, 1.432, 9.275], [2.306, 0.413, 6.2], [2.647, 1.33, 10.25], [7.704, 5.474, 5.912], [7.001, 9.549, 8.756], [0.225, 5.644, 5.706], [2.143, 3.384, 5.97], [7.676, 8.526, 6.136], [5.615, 3.677, 7.751], [6.231, 4.824, 5.506], [2.024, 1.841, 5.467], [4.602, 6.465, 9.699], [8.78, 4.657, 11.638], [0.423, 7.21, 5.25], [0.58, 5.734, 7.299], [1.295, 9.807, 5.534], [1.266, 4.502, 5.141], [0.193, 8.676, 5.974], [3.365, 5.596, 10.481], [10.335, 4.417, 11.24], [8.782, 1.524, 9.308], [2.766, 6.843, 11.371], [7.593, 3.683, 11.163], [6.44, 3.632, 12.273], [3.919, 0.703, 11.2], [9.113, 6.808, 23.024], [2.619, 7.847, 14.935], [7.363, 9.56, 24.798], [5.616, 8.271, 24.418], [3.528, 4.801, 18.504], [2.118, 4.288, 22.834], [4.087, 5.505, 21.089], [3.867, 1.878, 24.857], [9.721, 7.923, 20.433], [7.33, 2.905, 20.58], [9.242, 0.458, 15.839], [9.12, 3.029, 24.422], [0.365, 0.444, 23.324], [5.621, 4.279, 22.838], [0.369, 1.878, 24.851], [9.082, 5.072, 18.947], [0.693, 2.067, 17.257], [9.156, 10.328, 18.567], [9.114, 8.272, 24.417], [9.072, 9.746, 20.581], [3.86, 9.562, 24.792], [7.364, 7.12, 24.845], [8.831, 3.46, 16.438], [6.148, 4.968, 19.045], [1.812, 0.166, 18.883], [7.339, 5.438, 21.276], [7.365, 5.688, 23.318], [8.77, 4.246, 20.767], [7.374, 0.186, 21.292], [0.324, 8.238, 17.941], [5.647, 9.825, 20.632], [0.233, 2.995, 11.893], [0.39, 0.147, 17.526], [3.862, 7.122, 24.844], [3.865, 4.317, 24.79], [1.13, 7.418, 16.351], [7.838, 1.887, 15.497], [0.361, 9.563, 24.789], [3.864, 5.691, 23.318], [7.505, 9.277, 17.592], [5.297, 7.422, 14.764], [7.369, 1.876, 24.859], [3.866, 0.444, 23.33], [0.367, 4.318, 24.786], [2.205, 4.439, 20.687], [5.619, 9.53, 22.84], [2.116, 6.81, 23.02], [5.62, 3.026, 24.425], [2.118, 1.558, 23.036], [10.099, 7.772, 14.966], [5.615, 6.804, 23.028], [0.29, 0.36, 21.179], [2.113, 9.534, 22.834], [9.117, 4.283, 22.835], [2.118, 3.03, 24.42], [5.618, 1.555, 23.043], [2.115, 1.125, 20.514], [1.19, 2.872, 20.142], [9.116, 1.558, 23.038], [7.367, 0.441, 23.331], [0.218, 5.268, 21.117], [6.402, 3.502, 16.067], [1.96, 6.309, 19.677], [2.114, 8.274, 24.414], [1.154, 9.678, 15.87], [5.597, 3.886, 20.746], [0.364, 5.693, 23.312], [7.37, 4.316, 24.793], [9.109, 9.533, 22.838], [0.012, 6.615, 19.236], [0.393, 3.744, 16.386], [0.366, 7.122, 24.84], [7.163, 7.53, 14.051], [5.405, 5.747, 16.829], [4.11, 8.707, 15.932], [3.977, 0.042, 16.952], [4.108, 6.48, 19.008], [7.924, 7.11, 17.627], [5.032, 8.12, 11.379], [0.433, 5.693, 17.117], [7.593, 8.799, 15.496], [4.137, 4.587, 11.445], [4.376, 3.876, 16.055], [7.218, 8.931, 19.55], [7.71, 5.99, 15.147], [5.442, 0.526, 19.124], [5.607, 8.594, 17.285], [5.992, 6.267, 12.421], [10.391, 9.59, 14.166], [6.452, 8.955, 12.814], [6.257, 1.286, 13.987], [4.617, 2.516, 17.679], [7.176, 0.535, 12.191], [3.858, 0.248, 21.243], [7.36, 5.276, 17.29], [0.634, 5.622, 11.932], [3.672, 9.619, 11.265], [4.692, 4.597, 14.06], [3.773, 2.965, 20.705], [5.514, 0.951, 10.926], [4.591, 8.068, 19.906]]}, "structure_after_r2SCAN": {"cell_angstrom": [10.5, 10.5, 30.0], "elements": "O O Si O Si O O O O O Si Si O O O O O O O Si O O Si O O O O O Si O O O O Si O Si O Si O O Si O O O Si O O O Si O Si Si Si Si Si O O O O O O O O O Si Si Si Si O Si O Si O O O Hf O O O O O O O Hf Hf O O O O O Hf Hf O O O O O O Hf Hf O O Hf O Hf O O Hf Hf O Hf Hf O O Hf O Hf O O Hf O O O O O O Hf O Hf O O Hf O O O Hf O Hf Hf O O Hf Hf O U O U O U O Yb O O O U O O O O O U O O O Yb O U O O O O O O", "tags": "11101100100001111100010011001010101110101001101101000000001100000111111121221212111222211121221111211111122112211222122221212222112211121122211211111111111111111111111111111", "positions_angstrom": [[2.467, 7.166, 17.283], [10.402, 4.301, 9.562], [1.415, 0.709, 9.271], [2.556, 7.418, 8.611], [10.096, 2.104, 13.187], [3.571, 1.26, 12.604], [2.048, 0.667, 7.784], [3.734, 3.728, 5.85], [1.229, 9.655, 9.683], [0.396, 8.59, 7.566], [4.088, 7.032, 8.26], [5.14, 9.681, 6.731], [4.251, 5.845, 7.173], [0.372, 0.664, 13.239], [8.48, 1.753, 13.368], [8.153, 2.112, 10.739], [0.487, 7.255, 10.01], [2.074, 3.825, 15.863], [7.866, 5.01, 7.461], [4.957, 4.532, 6.534], [5.914, 10.472, 7.933], [8.23, 0.001, 9.273], [1.022, 4.642, 8.424], [4.654, 8.32, 7.47], [6.283, 0.45, 16.598], [6.416, 8.879, 10.089], [7.579, 8.41, 7.762], [7.849, 2.363, 8.2], [4.829, 0.643, 17.431], [9.134, 9.117, 5.689], [8.678, 9.386, 12.82], [1.551, 3.405, 7.512], [6.988, 4.272, 9.809], [1.189, 8.236, 8.914], [3.836, 1.744, 15.102], [1.103, 7.011, 11.519], [3.972, 9.724, 14.202], [7.139, 3.821, 8.28], [0.01, 3.095, 14.363], [9.204, 5.132, 5.318], [5.18, 4.622, 12.619], [6.347, 9.361, 5.656], [3.873, 10.435, 6.058], [0.77, 8.184, 12.526], [4.36, 0.774, 13.918], [7.524, 7.031, 5.575], [2.349, 4.95, 9.371], [10.395, 1.432, 9.222], [2.306, 0.413, 6.2], [2.57, 1.364, 10.202], [7.704, 5.474, 5.912], [7.001, 9.549, 8.756], [0.225, 5.644, 5.706], [2.143, 3.384, 5.97], [7.676, 8.526, 6.136], [5.615, 3.677, 7.751], [6.231, 4.824, 5.506], [2.024, 1.841, 5.467], [4.6, 6.433, 9.694], [8.733, 4.571, 11.641], [0.423, 7.21, 5.25], [0.58, 5.734, 7.299], [1.295, 9.807, 5.534], [1.266, 4.502, 5.141], [0.193, 8.676, 5.974], [3.369, 5.532, 10.459], [10.279, 4.31, 11.219], [8.761, 1.518, 9.29], [2.755, 6.765, 11.364], [7.525, 3.613, 11.169], [6.383, 3.547, 12.288], [3.828, 0.686, 11.086], [8.606, 6.332, 22.79], [2.264, 7.278, 14.814], [6.856, 9.085, 24.564], [5.109, 7.796, 24.184], [3.028, 4.402, 18.242], [1.61, 3.813, 22.6], [3.588, 5.07, 20.841], [3.36, 1.402, 24.622], [9.34, 7.519, 20.248], [6.815, 2.488, 20.234], [9.013, 0.113, 15.542], [8.612, 2.554, 24.188], [-0.142, -0.031, 23.09], [5.114, 3.804, 22.603], [-0.138, 1.403, 24.617], [8.566, 4.684, 18.753], [0.231, 1.613, 17.117], [8.636, 9.876, 18.396], [8.607, 7.797, 24.182], [8.59, 9.294, 20.441], [3.353, 9.087, 24.558], [6.857, 6.645, 24.61], [8.467, 3.057, 16.221], [5.613, 4.637, 18.84], [1.34, -0.272, 18.71], [6.834, 4.938, 21.05], [6.858, 5.214, 23.084], [8.277, 3.772, 20.555], [6.87, -0.219, 21.075], [-0.18, 7.819, 17.717], [5.164, 9.347, 20.491], [0.104, 2.839, 11.805], [-0.085, -0.315, 17.39], [3.355, 6.647, 24.61], [3.358, 3.842, 24.556], [0.645, 6.982, 16.166], [7.553, 1.507, 15.307], [-0.147, 9.088, 24.554], [3.356, 5.216, 23.084], [6.833, 8.95, 17.676], [5.081, 7.308, 14.676], [6.862, 1.4, 24.625], [3.358, -0.031, 23.096], [-0.14, 3.843, 24.551], [1.712, 3.985, 20.482], [5.112, 9.055, 22.605], [1.608, 6.335, 22.786], [5.112, 2.551, 24.19], [1.611, 1.083, 22.802], [9.719, 7.497, 14.723], [5.108, 6.329, 22.794], [-0.21, -0.076, 20.969], [1.605, 9.059, 22.6], [8.61, 3.808, 22.6], [1.611, 2.554, 24.186], [5.111, 1.08, 22.809], [1.617, 0.697, 20.338], [0.698, 2.428, 19.921], [8.608, 1.083, 22.804], [6.859, -0.034, 23.097], [-0.282, 4.823, 20.87], [6.05, 3.249, 16.091], [1.491, 5.878, 19.47], [1.607, 7.799, 24.179], [0.896, 9.275, 15.753], [5.106, 3.462, 20.514], [-0.143, 5.218, 23.078], [6.862, 3.841, 24.558], [8.602, 9.058, 22.604], [-0.461, 6.196, 19.065], [-0.0, 3.318, 16.278], [-0.142, 6.647, 24.606], [6.968, 7.376, 14.061], [4.874, 5.434, 16.64], [3.595, 8.374, 15.797], [3.645, -0.28, 16.776], [3.602, 6.105, 18.818], [7.372, 6.744, 17.584], [4.939, 8.066, 11.351], [-0.013, 5.273, 16.967], [7.271, 8.53, 15.614], [4.087, 4.464, 11.388], [3.97, 3.571, 16.009], [6.778, 8.347, 19.566], [7.337, 5.737, 15.137], [5.352, -0.178, 18.738], [5.016, 8.091, 17.195], [5.836, 6.13, 12.454], [10.202, 9.364, 14.008], [6.266, 8.818, 12.841], [6.016, 0.963, 13.843], [4.33, 2.137, 17.697], [7.029, 0.317, 12.004], [3.423, -0.161, 20.96], [6.908, 4.94, 17.152], [0.616, 5.502, 11.9], [3.653, 9.585, 11.026], [4.483, 4.298, 14.015], [3.263, 2.545, 20.515], [5.402, 1.02, 10.853], [4.066, 7.661, 19.809]]}, "run_times": ["melt and quench of 2 cells with the learned potential PET-MAD, 64 runs (173 atoms): 2,969 to 5,810 s each on 4 vCPUs (AMD EPYC, Intel Xeon).", "r²SCAN relaxation in VASP, 127 runs (173 atoms): 1,730 to 6,597 s each on 16 vCPUs (AMD EPYC, Intel Xeon).", "HSE06 single point in VASP, 4 runs (173 atoms): 1,782 to 3,195 s each on 16 vCPUs (AMD EPYC, Intel Xeon).", "r²SCAN relaxation in VASP, with no result as it passed its time limit: 24,004 s on 16 vCPUs (Intel Xeon)."]}